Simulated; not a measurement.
{"formula": "Hg2CdSe3", "space_group": "Cc", "property": "surface energy and work function", "of": {"face": "(0 1 0)", "termination": "HgCdSe2, with Hg2Se2 at 2.17 Å beneath it as cut"}, "method": {"name": "r²SCAN+rVV10 on a slab", "program": "dft"}, "notes": ["The cut breaks 3.8 Cd–Se (2.64 Å) and 3.8 Hg–Se (2.66 Å) bonds per nm², for the two new faces together.", "The slab is bare and stoichiometric. A learned potential (PET-OMat) chose its cut and starting positions, from which r²SCAN+rVV10 relaxed it.", "The values leave out spin–orbit coupling."], "caution": "Some of these results are doubtful; see the notes after them.", "values": {"surface_energy_J_per_m2": null, "work_function_eV": null}, "structure": {"cell": {"a": 7.507, "b": 13.003, "c": 7.514, "beta": 109.53}, "sites": [["Hg", "4a", 0.001, 0.0832, 0.0008], ["Hg", "4a", 0, 0.2505, 0.5], ["Cd", "4a", 0.5001, 0.0833, 0.4993], ["Se", "4a", 0.3737, 0.4163, 0.1246], ["Se", "4a", 0.377, 0.082, 0.1266], ["Se", "4a", 0.3762, 0.249, 0.6243]], "relaxed_in": "r²SCAN+rVV10", "starting_structure": "a calculated one from the Alexandria database", "slab": {"atoms": 24, "thickness_A": 13.0, "surface_cell": {"a": 7.51, "b": 7.51, "gamma": 70.5}}}, "ground_state": {"method": "r²SCAN+rVV10", "program": "dft", "energy_above_hull_meV_per_atom": 20, "magnetic_order": "none"}, "notes_on_the_results": {"notes": ["More than 3.5 Å below the face, neighbouring atoms move 0.7 Å against each other as the slab relaxes, so it may no longer be a piece of this crystal. So its figures are unreliable, and none is given as a value.", "The remaining notes are on the crystal's structure and ground state.", "The ground state's bands, in r²SCAN+rVV10, touch or overlap only slightly, and that functional can close a real gap."], "on_the_method": {"known_error": "None applies, since it gives no value."}}, "run_times": {"this_property": ["The learned potential PET-OMat, first guess at the structure, which DFT may not use (12 atoms): 13 s on 4 vCPUs (Intel Xeon).", "The learned potential PET-OMat, screening and relaxations of candidate slabs, 3 runs (at most 112 atoms): from 52 s (1 face) to 4.6 min (15 faces) on 16 vCPUs, summing to 7.9 min.", "r²SCAN+rVV10 relaxation in a fixed cell, 2 runs (24 atoms, 25 k-points, cell with vacuum): 56 s (5 steps) and 85 s (8 steps) on 16 vCPUs (AMD EPYC).", "r²SCAN+rVV10 relaxation in a fixed cell, 2 runs (24 atoms, 25 k-points, cell with vacuum, 7 steps): 7 s each on one H100 GPU.", "r²SCAN+rVV10 single point, 2 runs: 6 s (24 atoms, 64 k-points, cell with vacuum) and 6 s (12 atoms, 704 k-points) on one H100 GPU.", "r²SCAN+rVV10 single point, 2 runs: 6.7 min (24 atoms, 64 k-points, cell with vacuum) and 7.6 min (12 atoms, 640 k-points) on 4 vCPUs (Intel Xeon).", "r²SCAN+rVV10 single point, 2 runs (24 atoms, 64 k-points, cell with vacuum): 83 s each on 16 vCPUs (AMD EPYC).", "r²SCAN+rVV10 single point with band energies (24 atoms, 64 k-points, bands at 20 k-points, cell with vacuum): 3.0 min on 16 vCPUs (Intel Xeon).", "r²SCAN+rVV10 single point with band energies, 2 runs (24 atoms, 64 k-points, bands at 20 k-points, cell with vacuum): 1.8 to 2.1 min each on 16 vCPUs (AMD EPYC).", "r²SCAN+rVV10 relaxation in a fixed cell, 2 runs (48 atoms, 15 k-points, cell with vacuum): 3.2 min (7 steps) and 8.2 min (15 steps) on 16 vCPUs (AMD EPYC).", "r²SCAN+rVV10 single point, 3 runs: from 2.5 min (48 atoms, 40 k-points, cell with vacuum) to 4.1 min (24 atoms, 400 k-points) on 16 vCPUs (AMD EPYC), summing to 9.8 min.", "Together these used 12 vCPU-hours and 27 s of an H100.", "These runs were for 6 cuts of its faces together."]}}